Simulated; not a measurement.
{"formula": "NbRuRhZn", "space_group": "F-43m", "property": "orbital make-up of the electronic states", "method": {"name": "r²SCAN, with Löwdin's projections of the states", "program": "our DFT code", "known_error": "In our tests on 61 crystals, our DFT code and VASP agreed within 0.05 eV on a centre and 1 point on a share nine times in ten, but another choice of orbitals often changes a share by 10 to 60% of itself, and typically moves a centre by 0.1 eV, or by 0.3 for an early metal's d and 0.7 for a metal's p."}, "notes": ["Our DFT code projects the states on free atoms' orbitals, made orthogonal by Löwdin's method, and our own script averages over energy, so counts and shares are approximate.", "A shell's centre is the mean energy of the middle 80% of its filled states, over all its element's atoms, and its marks are the means around their 10% and 90% points. Its count includes its share of the bonds, so a formally empty shell has one too.", "In our tests against measurement (in arXiv:1505.05245 and arXiv:2007.11150), r²SCAN put the d states of Zn and Cd 1.6 to 3.2 eV too high.", "Energies are from the Fermi level, and states are counted down to −12 eV, or −17 for Nb 4d and Zn 3d. A shell may have gaps between its marks, so its centre is a mean and needn't be a level. Weight in a distant band can pull a mark far out, and the centre too.", "Densities of states are of both spins, and are converged to about 5%, except beside narrow peaks and in dips. Those at the Fermi level are averaged over about 0.1 eV, so beside a steep edge they take in its tail.", "The rest of the states lies in shells that aren't named, such as most elements' outer s, or in no orbital, as between the atoms. Most metals' empty p shells aren't projected on, so their neighbours' counts and shares take in part of that weight."], "values": {"filled_shells": {"Nb 4d": {"electrons_per_atom": 4.1, "centre_eV": -3.53, "lower_mark_eV": -5.9, "upper_mark_eV": -1.4}, "Ru 4d": {"electrons_per_atom": 7.5, "centre_eV": -2.75, "lower_mark_eV": -5.1, "upper_mark_eV": -1.3}, "Rh 4d": {"electrons_per_atom": 8.3, "centre_eV": -3.45, "lower_mark_eV": -5.4, "upper_mark_eV": -1.6}, "Zn 3d": {"electrons_per_atom": 9.9, "centre_eV": -7.4, "lower_mark_eV": -7.5, "upper_mark_eV": -6.6}}, "states_at_the_fermi_level_per_eV_per_atom": 0.099, "mean_states_per_eV_per_atom_in_ranges_from_the_fermi_level": {"−1.5 to 0 eV": 0.51, "−0.3 to 0 eV": 0.065, "0 to 0.3 eV": 0.24, "0 to 1.5 eV": 0.8}, "shares_at_the_fermi_level_percent": {"Ru 4d": 37, "Rh 4d": 33, "Nb 4d": 19, "Zn 3d": 1, "the rest": 10}, "states_at_the_fermi_level_per_eV_per_atom_of_its_element": {"Nb 4d": 0.075, "Ru 4d": 0.15, "Rh 4d": 0.13, "Zn 3d": 0.002}}, "structure": {"cell": {"a": 6.147}, "sites": [["Nb", "4a", 0, 0, 0], ["Ru", "4c", 0.25, 0.25, 0.25], ["Rh", "4d", 0.75, 0.75, 0.75], ["Zn", "4b", 0.5, 0.5, 0.5]], "relaxed_in": "r²SCAN", "starting_structure": "a calculated one from the Alexandria database"}, "ground_state": {"method": "r²SCAN", "program": "our DFT code", "energy_above_hull_meV_per_atom": 0, "magnetic_order": "none"}, "notes_on_the_results": {"notes": ["Within 1.5 eV of the Fermi level the density of states, per eV and atom and averaged over about 0.1 eV, is highest (1.41) at +1.00 eV. It stays above half of that from +0.43 to +1.23 eV. Within 1.5 eV of the Fermi level it is lowest (0.060) at −0.15 eV."]}, "run_times": {"this_property": ["Our DFT code, r²SCAN single point with density of states (4 atoms, 10×10×10 k-mesh, 19×19×19 k-mesh for the density of states): 27 s on 4 vCPUs (AMD EPYC)."]}}